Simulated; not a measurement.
{"formula": "BiTeCl", "space_group": "P6_3mc", "property": "a U for most anions' p and metals' d shells, and the gap", "method": {"name": "ACBN0, starting from the crystal as relaxed in r²SCAN+rVV10", "program": "Octopus 16.4; Quantum ESPRESSO 7.5", "run_in": "PBEsol+U by ACBN0", "as_run": ["Octopus calculated a U, less its J, for each shell below, from its own orbitals and occupations by ACBN0, self-consistently in PBEsol, without spin or spin–orbit coupling and with no atom moved."], "by_quantity": ["band gap: PBEsol with ACBN0's U's"], "in_general": "ACBN0 gives most anions' p shells and most metals' filled or filling d shells a U, from their Hartree–Fock energy, self-consistently in PBEsol without spin–orbit coupling. Its orbitals aren't orthogonalised, which can change gaps by 1 eV. A magnet starts from its ground state's order, and its orbitals' states aren't searched. On 67 crystals, four magnetic, our tests missed measured gaps by 0.5 eV on average, and by up to 2.4. Octopus calculates the U's and the bands, and Quantum ESPRESSO checks the gap with the same U's. Our own scripts read the gaps from them."}, "notes": ["Octopus calculated a U, less its J, for each shell below, from its own orbitals and occupations by ACBN0, self-consistently in PBEsol, without spin or spin–orbit coupling and with no atom moved.", "The band edges were sought on the k-mesh, and at the ground state's own edges and nearest valleys."], "values": {"band_gap_by_ACBN0_in_eV": 1.41, "mean_U_of_the_most_electronegative_anion's_p_shell_by_ACBN0_in_eV": 3.5}, "structure": {"cell": {"a": 4.257, "c": 12.628}, "sites": [["Bi", "2b", "1/3", "2/3", 0], ["Te", "2b", "1/3", "2/3", 0.3619], ["Cl", "2a", 0, 0, 0.1324]], "relaxed_in": "r²SCAN+rVV10", "starting_structure": "a calculated one from the Materials Project"}, "notes_on_the_results": {"notes": ["Hubbard U: Bi 5d 15.59, Cl 3p 3.51 and Te 5p 1.32 eV. No other shell gets one. A state counts towards a U by its share on that shell, so the U is smaller, often by half, where the shell's band mixes with another.", "Band gap: those U's give 1.41 eV (Quantum ESPRESSO, which checks it, gives 1.41 eV). It is indirect, and the least direct one is 1.48 eV. In plain PBEsol, on the same structure, the gap is 1.15 eV."]}, "run_times": {"this_calculation": ["Octopus, PBEsol ACBN0 self-consistent DFT+U ground state with a second run without U (6 atoms, 32 k-points, 26×26×74 real-space grid): 5.7 min on 16 vCPUs (AMD EPYC)."]}}